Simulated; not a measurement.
{"formula": "ZnTi(SO4)3", "space_group": "R3c", "property": "Seebeck coefficient against doping and temperature", "of": {"carriers": "holes"}, "method": {"name": "Boltzmann equation at a constant relaxation time, on HSE06's bands with spin–orbit coupling, as our own script fitted them to its levels and r²SCAN's", "program": "The DFT code and BoltzTraP2 26.3.1", "known_error": "In our only tests with gaps over 1 eV in r²SCAN, on three oxides and TiCoSb, whose gaps reach 2.2 eV, it fell short of all 14 measured coefficients, typically by a third."}, "notes": ["BoltzTraP2 interpolated the bands from 30 k-points that symmetry leaves distinct, and misses further points near the edges by about 2 meV.", "Each mass is that of one parabolic band with as many holes and the same conductivity or Seebeck coefficient.", "The values without an axis are for grains of all orientations side by side.", "While one sign of carrier conducts, the coefficient depends on how the relaxation time changes with energy, and not on its length. The second set of values has scattering in proportion to the density of states, which in doped crystals missed measurements by more, nearly always falling short, and sometimes had the wrong sign.", "Doping only moves the Fermi level in the static crystal's bands, which is crude at 10²¹ per cm³. Phonon drag and polarons are left out, and whether the crystal can be so doped or so heated isn't calculated.", "The remaining notes are on the crystal's structure and ground state.", "The gap in r²SCAN is typically 20 to 30% too narrow, by our tests."], "caution": "Some of these results are doubtful; see the notes after them.", "structure": {"cell": {"a": 8.233, "c": 23.544}, "sites": [["Zn", "6a", 0, 0, 0.0058], ["Ti", "6a", 0, 0, 0.2018], ["S", "18b", -0.0035, 0.2861, 0.1033], ["O", "18b", 0.0785, 0.2272, 0.0591], ["O", "18b", 0.0653, 0.2146, 0.7492], ["O", "18b", 0.1208, 0.4772, 0.1209], ["O", "18b", 0.1785, 0.4498, 0.8199]], "relaxed_in": "r²SCAN", "starting_structure": "a calculated one from the Materials Project"}, "values": {"net_doping_per_cm3": [1e+18, 1e+19, 1e+20, 1e+21], "seebeck_coefficient_microvolt_per_K": {"300 K": [815, 616, 417, 215], "600 K": [858, 659, 461, 262], "900 K": [873, 675, 476, 276]}, "seebeck_coefficient_with_scattering_by_density_of_states_microvolt_per_K": {"300 K": [862, 663, 465, 268], "600 K": [896, 698, 499, 299], "900 K": [897, 699, 500, 299]}, "seebeck_coefficient_by_axis_microvolt_per_K": {"a": {"300 K": [808, 610, 411, 208], "600 K": [847, 648, 450, 250], "900 K": [868, 670, 471, 272]}, "c": {"300 K": [818, 620, 421, 220], "600 K": [864, 665, 467, 268], "900 K": [876, 678, 479, 279]}}, "conductivity_over_relaxation_time_1e18_per_ohm_m_s": {"300 K": [0.0012, 0.012, 0.12, 1.1], "600 K": [0.00089, 0.0089, 0.088, 0.85], "900 K": [0.00075, 0.0075, 0.075, 0.73]}, "conductivity_over_relaxation_time_by_axis_1e18_per_ohm_m_s": {"a": {"300 K": [0.00069, 0.0069, 0.068, 0.64], "600 K": [0.00047, 0.0047, 0.047, 0.45], "900 K": [0.00038, 0.0038, 0.038, 0.37]}, "c": {"300 K": [0.0022, 0.022, 0.22, 2.1], "600 K": [0.0017, 0.017, 0.17, 1.7], "900 K": [0.0015, 0.015, 0.15, 1.5]}}, "fermi_level_below_the_valence_band_top_eV": {"300 K": [-0.21, -0.15, -0.09, -0.03], "600 K": [-0.45, -0.33, -0.21, -0.08], "900 K": [-0.69, -0.51, -0.33, -0.15]}, "conductivity_mass_in_electron_masses": {"300 K": [23, 23, 24, 25], "600 K": [32, 32, 32, 33], "900 K": [37, 37, 38, 38]}, "seebeck_mass_in_electron_masses": {"300 K": [12, 12, 12, 11], "600 K": [8.4, 8.4, 8.4, 8.0], "900 K": [6.3, 6.3, 6.3, 6.0]}, "highest_power_factor_over_relaxation_time_1e10_W_per_m_K2_s": {"300 K": 5.2, "600 K": 5.8, "900 K": 5.6}, "doping_at_that_power_factor_per_cm3": {"300 K": 1e+21, "600 K": 1e+21, "900 K": 1e+21}, "seebeck_coefficient_at_that_power_factor_microvolt_per_K": {"300 K": 215, "600 K": 262, "900 K": 276}, "gap_of_these_bands_eV": 4.09}, "ground_state": {"method": "r²SCAN", "program": "dft", "energy_above_hull_meV_per_atom": 0, "magnetic_order": "none"}, "notes_on_the_results": {"notes": ["The holes are so heavy that they may hop rather than move in bands, which the calculation assumes.", "The bands are r²SCAN's, corrected by a fit to HSE06's own levels at 18 k-points. Near the edges the fit misses a point that is left out of it by about 3 meV, on average.", "The bands have a gap of 4.09 eV, against a gap of 2.86 eV in r²SCAN with spin–orbit coupling.", "Within 0.3 eV of their top, the valence bands have maxima at the zone-boundary point k = (0.5, 0, 0.5) (one valley, shared by 2 bands), at the zone-boundary point k = (0, 0, 1.5) (one valley, shared by 2 bands, 0.07 eV lower) and at the zone-boundary point k = (0, 0.5, 1) (3 valleys, 0.27 eV lower). Here k is in the reciprocal axes of the conventional cell. Valleys with a barrier of under 15 meV between them count as one.", "The highest power factor is sought among the dopings of 10¹⁷ to 10²¹ per cm³ that give the coefficient the carriers' own sign, and leave the Fermi level within 0.5 eV of the gap. At 300, 600 and 900 K it is still rising at one of those limits.", "The remaining notes are on the crystal's structure and ground state.", "The crystal's relaxation moved far from the starting structure."]}, "run_times": {"this_property": ["r²SCAN+SOC single point with band energies, 4 runs (34 atoms, 25 k-points): from 20 s (bands at 4 k-points) to 96 s (bands at 36 k-points) on 16 vCPUs (Intel Xeon), summing to 3.8 min.", "Gaussian-process model of a hybrid's correction to the bands, 3 runs: 1 s each on 4 vCPUs (AMD EPYC), summing to 3 s.", "HSE06+SOC single point with band energies, 2 runs (34 atoms, 2×2×2 k-mesh, bands at 7 k-points, light settings): 6.9 to 7.6 min each on 32 vCPUs (Intel Xeon).", "BoltzTraP2, band interpolation and Boltzmann transport (34 atoms, 48 bands, 30 irreducible k-points): 9 s on 4 vCPUs (AMD EPYC).", "BoltzTraP2, band interpolation and search for valleys (34 atoms, 48 bands, 30 irreducible k-points): 3 s on 4 vCPUs (AMD EPYC).", "Together these used 8.8 vCPU-hours."]}}